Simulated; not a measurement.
{"material": "amorphous Nb₂O₅", "defect": "Cl in place of O", "method": "These results are calculated by density functional theory, in the hybrid HSE06 unless a key names another functional. The film is modelled by 6 periodic cells, with no surface, which were chosen from 8 for a low energy and a wide gap. First the learned potential PET-MAD-S 1.6 quenched them from the melt at about 60 K/ps, with springs to keep hot anions from pairing. r²SCAN then aged each by keeping whichever of over 100 local disturbances lowered it, and r²SCAN+rVV10 relaxed it to zero stress. Plain r²SCAN then relaxed its atoms once more. Each site is a random O atom of a cell. The film only relaxes about the defect, and isn't melted or annealed with it, so an impurity that was there during growth may be bonded otherwise. Our plane-wave PAW DFT code relaxed each charge at fixed volume and spin, first in r²SCAN (500 eV) from distorted starts and from the neighbouring charges' structures, and then in HSE06 (450 eV) from the best of those, at Γ. Spin–orbit coupling and zero-point motion are left out. Charged cells have Kumagai and Oba's correction, and vertical levels that of Gake et al., both in our own code, with the film's dielectric constants from perturbation theory in r²SCAN, at Γ in one to three of its cells.", "known_error": "In our tests, mostly on vacancies, H and main-group guests in oxides and nitrides, a site's thermodynamic level in HSE06 moved by 0.05 eV in VASP at the same structures (root mean square), by 0.2 in a cell four times as large, and by 0.2 with 60% more starts, which moved a mean of six sites by 0.1. Most hardly moved, and a few by 1 eV or more. Those starts moved HSE06's vertical levels by 0.4 eV, and formation energies in both HSE06 and r²SCAN by 0.2, apart from two sites in Si₃N₄. Where we compared them, HSE06's gaps of such cells lay from about 1.5 eV under measured ones (SiO₂ and AlN) to about 1 over (Nb₂O₅), so whether a level near an edge is in a real film's gap isn't settled.", "check_against_measurements": "In HSE06, eleven vertical levels in amorphous oxides were 0.9 eV from measured absorption, photoemission and detrapping energies (root mean square), which misses our bar of 0.6, though an absorption also has the attraction that these leave out. The error in a change was 1.2 eV, against 2.1 for predicting none. HSE06's thermodynamic levels in two silicate glasses failed against redox potentials in melts: under 80% of pairs were in order, and changes were worse than predicting none. A melt compensates each charge and these cells don't, and the errors follow the defect's charge, by about 1 eV for each unit.", "warnings": ["Some of these results are doubtful; see the notes after them."], "definitions": "A level is the Fermi level at which two relaxed charges are equal in energy, whatever barrier lies between them. A vertical level keeps the atoms of its first charge, and has no attraction between electron and hole. Each method's edges are its own highest filled and lowest empty levels of the same cell with nothing added. They can be tail states, and they and the film's own traps can lie on the miscoordinated atoms that a fast quench leaves. U is the level at which a charge gains an electron less that at which it loses one. It is given only at sites where every carrier is on or beside the defect, so its mean needn't be the difference of the mean levels. A carrier counts as spread if under about half of it lies in a sphere of 15 atoms' volume. So small a cell can't hold a shallow, hydrogen-like state. A state with no unpaired electron is spin-restricted. Each method has its own state of each charge, which is the lowest that it found, except that one with a spread carrier has to be 0.7 eV lower to count, and one with a carrier trapped elsewhere 0.5 eV. Charges that weren't tried can be lower, as the film itself can trap further carriers. A bond is any contact within 0.45 Å of the covalent radii's sum that no third atom bridges at over 80°. Formation energies have the Fermi level at the method's own valence edge, and exchange atoms with Cl₂ molecules and O₂ molecules. They leave out what the glass itself gained, where undoing the defect shows a gain.", "charges_tried": ["+1", "0", "−1"], "sites": 6, "levels": [{"charges": "+1/0", "above_valence_edge_in_hse06_ev": {"mean": 3.73, "standard_deviation": 0.24, "sites": 6}, "below_conduction_edge_in_hse06_ev": {"mean": 0.58, "standard_deviation": 0.28, "sites": 6}, "above_valence_edge_by_site_in_hse06_ev": [4.12, 3.58, 3.53, 3.71, 3.91, 3.55], "above_valence_edge_in_r2scan_ev": {"mean": 2.94, "standard_deviation": 0.08, "sites": 6}, "notes_on_hse06": ["At all 6 sites the spin changes on the atoms beside the Cl, and hardly on the Cl itself."]}, {"charges": "0/−1", "above_valence_edge_in_hse06_ev": {"mean": 3.8, "standard_deviation": 0.36, "sites": 6}, "below_conduction_edge_in_hse06_ev": {"mean": 0.52, "standard_deviation": 0.33, "sites": 6}, "above_valence_edge_by_site_in_hse06_ev": [3.61, 3.71, 4.31, 3.96, 3.25, 3.94], "above_valence_edge_where_all_carriers_are_on_or_beside_the_defect_in_hse06_ev": {"mean": 3.8, "standard_deviation": 0.44, "sites": 4}, "above_valence_edge_in_r2scan_ev": {"mean": 3.08, "standard_deviation": 0.28, "sites": 6}, "notes_on_hse06": ["At 4 of the 6 sites the spin changes on the atoms beside the Cl, and hardly on the Cl itself.", "At 2 of the 6 sites a carrier lies mainly on the film's atoms beyond the defect's first neighbours at charge −1, in a trap that the film has anyway or that the defect made."]}, {"charges": "+1/−1", "above_valence_edge_in_hse06_ev": {"mean": 3.76, "standard_deviation": 0.13, "sites": 6}, "below_conduction_edge_in_hse06_ev": {"mean": 0.55, "standard_deviation": 0.13, "sites": 6}, "above_valence_edge_by_site_in_hse06_ev": [3.87, 3.65, 3.92, 3.83, 3.58, 3.74], "above_valence_edge_where_all_carriers_are_on_or_beside_the_defect_in_hse06_ev": {"mean": 3.72, "standard_deviation": 0.15, "sites": 4}, "above_valence_edge_in_r2scan_ev": {"mean": 3.01, "standard_deviation": 0.16, "sites": 6}, "notes_on_hse06": ["At 2 of the 6 sites a carrier lies mainly on the film's atoms beyond the defect's first neighbours at charge −1, in a trap that the film has anyway or that the defect made."]}], "vertical_levels": [{"from_charge": "+1", "to_charge": "0", "above_valence_edge_in_hse06_ev": {"mean": 4.42, "sites": 1}, "below_conduction_edge_in_hse06_ev": {"mean": 0.03, "sites": 1}, "above_valence_edge_by_site_in_hse06_ev": [null, null, 4.42, null, null, null], "notes_on_hse06": ["At 5 of the 6 sites there is no value, as a carrier lay away from the defect, the orbital nearest the gap wasn't the defect's, the changed state wasn't found on it, or a calculation failed. The mean leaves such sites out."]}, {"from_charge": "0", "to_charge": "+1", "above_valence_edge_in_hse06_ev": {"mean": 2.59, "standard_deviation": 0.34, "sites": 6}, "below_conduction_edge_in_hse06_ev": {"mean": 1.72, "standard_deviation": 0.39, "sites": 6}, "above_valence_edge_by_site_in_hse06_ev": [3.12, 2.58, 2.49, 2.8, 2.1, 2.47]}, {"from_charge": "0", "to_charge": "−1", "above_valence_edge_in_hse06_ev": {"mean": 4.12, "sites": 1}, "below_conduction_edge_in_hse06_ev": {"mean": 0.22, "sites": 1}, "above_valence_edge_by_site_in_hse06_ev": [null, null, null, null, 4.12, null], "notes_on_hse06": ["At 5 of the 6 sites there is no value, as a carrier lay away from the defect, the orbital nearest the gap wasn't the defect's, the changed state wasn't found on it, or a calculation failed. The mean leaves such sites out."]}, {"from_charge": "−1", "to_charge": "0", "above_valence_edge_in_hse06_ev": {"mean": 2.75, "standard_deviation": 0.28, "sites": 4}, "below_conduction_edge_in_hse06_ev": {"mean": 1.59, "standard_deviation": 0.26, "sites": 4}, "above_valence_edge_by_site_in_hse06_ev": [null, 2.81, 3.05, null, 2.37, 2.77], "notes_on_hse06": ["At 2 of the 6 sites there is no value, as a carrier lay away from the defect, the orbital nearest the gap wasn't the defect's, the changed state wasn't found on it, or a calculation failed. The mean leaves such sites out."]}], "u_by_charge_in_hse06_ev": {"0": {"mean": 0.16, "standard_deviation": 0.61, "sites": 4}}, "states_in_hse06": [{"charge": "+1", "sites_where_it_is_the_lowest_of_the_charges_tried_somewhere_in_the_gap": 6, "sites_by_unpaired_electrons": {"0": 6}, "bonds_of_the_added_Cl": {"Nb": {"mean_number": 2.3, "mean_length_angstrom": 2.59}}, "formation_energy_in_hse06_ev": {"mean": -0.89, "standard_deviation": 0.53, "sites": 6}, "formation_energy_in_r2scan_ev": {"mean": -0.23, "standard_deviation": 0.54, "sites": 6}}, {"charge": "0", "sites_by_where_its_carriers_lie": {"on or beside the defect": 6}, "sites_where_it_is_the_lowest_of_the_charges_tried_somewhere_in_the_gap": 4, "sites_by_unpaired_electrons": {"1": 6}, "sites_by_element_with_most_spin": {"Nb": 6}, "spin_on_the_added_Cl_where_the_state_has_unpaired_electrons": {"mean": 0.03, "standard_deviation": 0.02, "sites": 6}, "bonds_of_the_added_Cl": {"Nb": {"mean_number": 2.3, "mean_length_angstrom": 2.57}}, "formation_energy_in_hse06_ev": {"mean": 2.84, "standard_deviation": 0.41, "sites": 6}, "formation_energy_in_r2scan_ev": {"mean": 2.71, "standard_deviation": 0.48, "sites": 6}}, {"charge": "−1", "sites_by_where_its_carriers_lie": {"on or beside the defect": 4, "some trapped elsewhere in the film": 2}, "sites_where_it_is_the_lowest_of_the_charges_tried_somewhere_in_the_gap": 6, "sites_by_unpaired_electrons": {"2": 4, "0": 2}, "sites_by_element_with_most_spin": {"Nb": 4}, "the_guests_spin_and_bonds_are_of": "the 4 of these sites with no carrier elsewhere", "spin_on_the_added_Cl_where_the_state_has_unpaired_electrons": {"mean": 0.05, "standard_deviation": 0.0, "sites": 2}, "bonds_of_the_added_Cl": {"Nb": {"mean_number": 2.5, "mean_length_angstrom": 2.53}}, "formation_energy_in_hse06_ev": {"mean": 6.64, "standard_deviation": 0.49, "sites": 6}, "formation_energy_in_r2scan_ev": {"mean": 5.79, "standard_deviation": 0.5, "sites": 6}}], "film": {"cells": 6, "atoms_in_a_cell": {"Nb": 30, "O": 75}, "atoms_of_all_its_cells_by_number_of_bonds_in_r2scan": {"Nb": {"4": 2, "5": 55, "6": 112, "7": 11}, "O": {"1": 3, "2": 316, "3": 127, "4": 4}}, "density_in_r2scan_rvv10_g_per_cm3": 4.32, "static_dielectric_constant_in_r2scan": 28.46, "electronic_dielectric_constant_in_r2scan": 4.97, "gap_in_hse06_ev": 4.31, "gap_in_r2scan_ev": 3.21, "cells_found_to_trap_one_hole_stably_with_nothing_added_in_hse06": "6 of 6", "level_of_that_hole_above_valence_edge_in_hse06_ev": {"mean": 1.13, "standard_deviation": 0.15, "sites": 6}, "cells_found_to_trap_one_electron_stably_with_nothing_added_in_hse06": "6 of 6", "level_of_that_electron_above_valence_edge_in_hse06_ev": {"mean": 3.94, "standard_deviation": 0.12, "sites": 6}}, "notes_on_the_results": {"warnings": ["A later check found that this learned potential's quench tends to leave Nb₂O₅ too open. We haven't tested how that affects the defects."]}, "run_times": ["a batch of r²SCAN relaxations in our DFT code, 84 runs (105 atoms): 14 to 888 s each on 16 vCPUs (AMD EPYC, Intel Xeon).", "a batch of HSE06 relaxations in our DFT code, 38 runs (2 to 105 atoms): 10 to 1,091 s each on 16 vCPUs (AMD EPYC, Intel Xeon).", "a batch of HSE06 single points in our DFT code, 6 runs (105 atoms): 36 to 195 s each on 16 vCPUs (AMD EPYC)."]}